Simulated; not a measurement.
{"material": "amorphous SiO₂/largely crystalline HfO₂ with an oxide layer of P", "family": "dipole layers between amorphous silica and largely crystalline hafnia", "design": {"dopant": "P", "codopant": null, "share": 50}, "added_cations_1e14_per_cm2": {"P": 7.26}, "method": "Learned potentials made this structure. NEP89 quenched the two films, and PET-MAD relaxed them, and then, with every mass set to 25 u, melted the middle of the stack at 5000 K, held it at 3200 K for 4.5 ps, cooled it to 1400 K in 9 ps and then to 100 K, and relaxed it. r²SCAN at 500 eV (PAW, Γ point, dipole correction) then relaxed it for up to 12 steps, towards 0.12 eV/Å. Atoms tagged 0 stayed where the potentials put them, and those tagged 2 moved as one body. The undoped stacks' and crystalline oxides' values were calculated beforehand in the DFT code, with the same PAW files. A threshold shift is the vacuum step of a blank, which is the same stack with a layer of HfO₂, less this stack's. In trials with P alone, no chain of bonds joined the silica to the hafnia in 3 of 16 cells. The shift of such a cell is that of two separate faces with the oxide between them, and not of a bonded gate stack.", "check_against_measurements": "This method missed its check: for six elements, differences between mean shifts were 0.32 V off, where 0.25 was allowed and predicting no change gives 0.44. That supports a large change's direction, and not its size. The other quantities are unchecked. No measured shift was compared for P.", "limits": "There is no silicon channel, gate metal or fixed charge, and the layer was put at the interface by hand. The potentials have no explicit long-range electrostatics. PET-MAD's energies favour large dipoles more than r²SCAN's do, so it probably exaggerates differences between layers. The slab's free faces can set its gap. The melt's height is fixed by an assumed volume for each oxide, which the added thickness mostly repeats.", "note": "This is one small glass. Its step scatters from glass to glass by 0.6 to 1.2 V, depending on the layer, so only the mean of many is a prediction. A state's shares are as the DFT code divides it among the atoms, and another division would give other shares.", "zero_of_the_shifts": "The blank only adds HfO₂ to HfO₂, which should shift nothing, yet its vacuum step lies 0.26 ± 0.05 V from that of the stack with no layer, for an unknown cause. So the zero of these shifts is unsure by about that much, and those from the blank were mostly more negative than the measured ones.", "threshold_shift_of_all_cells_V": {"mean": -0.386, "standard_error": 0.126, "cells": 123, "mean_from_the_stack_with_no_layer": -0.117}, "r2SCAN": {"vacuum_step_hafnia_less_silica_eV": -1.541, "slab_gap_eV": 3.945, "highest_filled_state_shares": {"Si": 0.0, "O": 0.95, "Hf": 0.04, "P": 0.01}, "lowest_empty_state_shares": {"Si": 0.0, "O": 0.4, "Hf": 0.6, "P": 0.0}, "threshold_shift_V": -0.153, "largest_force_left_eV_per_angstrom": 0.493, "dopants": {"P": {"effective_coordination_number": 3.92, "oxygen_bond_angstrom": 1.537, "share_of_its_oxygens_on_Si": 0.28, "share_of_its_oxygens_on_Hf": 0.62}}, "Si_O_Si_bridges": 43, "oxygens_on_one_Si": 10, "O_O_bonds": 0}, "structure_from_the_learned_potentials": {"cell_angstrom": [10.5, 10.5, 30.0], "elements": "Si O O O O O Si O O O O O Si Si O Si O O O Si O O O Si O Si Si Si O O Si Si O Si Si Si O O O Si Si O Si O O Si O O O O O Si O Si O O O O Si O Si O Si O O O O O O O O O O O O O O O Hf Hf O O O O O Hf Hf Hf Hf O O O O O O O Hf O Hf Hf O Hf O Hf Hf O O O O O Hf O O O O O O Hf O O O Hf O O Hf Hf O Hf O O Hf O Hf Hf O Hf O O O O O O Hf Hf O O O P O O P O O P O O P O O P O O O P O O P O O O O P", "tags": "1101111100111111100001001000011101100010000010000010101010100010111001111112221212212121112122112122222122211121121221121211111222122122111222111111111111111111111111111111", "positions_angstrom": [[0.795, 9.49, 12.91], [2.571, 4.917, 12.755], [5.498, 1.942, 7.57], [6.032, 7.001, 14.302], [10.016, 1.486, 10.084], [3.489, 7.271, 12.081], [2.465, 5.9, 9.292], [0.305, 8.828, 14.274], [8.62, 5.064, 6.47], [3.021, 6.167, 7.776], [4.104, 1.478, 12.276], [0.977, 5.181, 9.306], [6.72, 9.102, 10.676], [9.161, 0.487, 11.123], [5.304, 5.538, 12.238], [9.02, 5.121, 11.962], [6.529, 7.914, 11.789], [2.45, 4.68, 5.567], [6.457, 4.384, 7.799], [3.416, 8.642, 6.031], [3.221, 0.674, 7.21], [8.644, 5.893, 8.757], [1.993, 8.897, 6.827], [6.089, 3.212, 6.747], [9.69, 6.198, 10.958], [8.752, 9.887, 7.092], [2.376, 6.126, 6.261], [6.188, 8.374, 7.582], [5.011, 3.895, 5.744], [4.011, 1.539, 9.673], [3.734, 5.646, 11.887], [4.982, 1.268, 10.956], [9.232, 0.253, 5.792], [10.116, 6.167, 9.409], [1.3, 3.956, 13.084], [0.744, 7.982, 7.353], [3.233, 3.182, 7.562], [9.786, 8.64, 7.264], [0.397, 7.493, 8.882], [7.53, 5.58, 7.586], [8.826, 3.444, 6.371], [0.48, 1.343, 7.41], [0.002, 1.269, 5.85], [3.533, 9.895, 5.0], [1.279, 8.33, 11.827], [3.462, 3.5, 5.963], [7.404, 2.807, 5.9], [4.726, 8.61, 6.964], [8.807, 0.345, 8.411], [3.287, 2.171, 5.056], [7.208, 6.045, 16.29], [3.953, 1.818, 8.111], [8.252, 9.692, 10.681], [2.821, 0.724, 5.603], [3.465, 5.156, 10.335], [9.991, 2.781, 5.443], [3.706, 10.143, 16.084], [9.069, 2.975, 7.913], [6.447, 6.601, 12.784], [6.768, 6.92, 7.164], [9.789, 1.638, 8.47], [0.836, 6.633, 6.423], [2.745, 1.36, 13.103], [7.237, 9.408, 6.918], [5.806, 10.398, 10.975], [2.093, 10.406, 13.162], [1.681, 2.469, 12.578], [3.229, 7.18, 5.35], [1.272, 0.677, 5.089], [7.926, 5.921, 12.832], [10.198, 10.4, 12.184], [6.282, 8.52, 9.205], [0.348, 2.844, 16.784], [9.425, 4.375, 18.575], [8.342, 9.684, 18.214], [10.113, 5.403, 24.95], [2.056, 5.409, 24.99], [7.624, 3.661, 23.182], [0.016, 9.217, 16.191], [0.908, 0.154, 24.57], [8.987, 7.287, 19.302], [10.15, 3.653, 22.993], [2.057, 8.902, 24.99], [6.866, 3.151, 13.298], [4.857, 5.415, 24.931], [7.745, 8.869, 19.873], [3.488, 8.908, 23.455], [0.298, 0.269, 20.797], [4.907, 3.83, 20.82], [3.325, 7.756, 19.051], [4.859, 1.914, 24.933], [0.101, 0.598, 18.927], [10.15, 7.155, 22.994], [4.898, 7.16, 22.973], [9.672, 2.156, 20.772], [5.913, 8.111, 19.593], [8.741, 5.411, 23.478], [0.781, 5.36, 21.295], [8.74, 1.911, 23.477], [0.908, 7.156, 24.572], [7.626, 7.163, 23.182], [6.149, 0.163, 24.565], [4.857, 8.912, 24.929], [2.682, 3.575, 17.946], [0.909, 3.654, 24.572], [2.37, 0.155, 23.172], [4.898, 3.658, 22.977], [1.07, 6.674, 19.044], [6.936, 3.597, 20.432], [3.638, 5.399, 21.335], [6.15, 3.662, 24.564], [6.428, 10.393, 16.86], [3.882, 8.94, 21.396], [7.297, 5.413, 24.994], [4.253, 1.985, 21.234], [2.372, 3.658, 23.175], [10.113, 8.911, 24.949], [8.786, 6.01, 17.531], [6.129, 2.473, 10.92], [2.059, 1.904, 24.989], [1.548, 8.8, 17.661], [6.15, 7.162, 24.562], [9.682, 7.602, 16.724], [4.289, 10.459, 18.946], [4.54, 7.174, 20.73], [9.78, 2.463, 18.525], [1.195, 8.746, 20.233], [3.489, 1.907, 23.458], [7.3, 1.914, 25.0], [7.622, 0.164, 23.183], [0.773, 3.394, 21.203], [7.297, 8.914, 24.995], [3.488, 5.41, 23.457], [4.906, 0.139, 20.776], [2.369, 7.158, 23.17], [8.74, 8.913, 23.476], [6.82, 0.006, 20.567], [1.624, 1.578, 21.387], [8.579, 5.459, 21.196], [4.897, 0.161, 22.976], [10.117, 1.905, 24.946], [10.148, 0.151, 22.99], [10.333, 6.975, 20.739], [4.83, 9.303, 17.478], [1.16, 3.802, 14.686], [9.19, 8.947, 21.32], [8.175, 3.897, 11.217], [0.554, 4.19, 16.054], [3.311, 9.562, 10.892], [6.091, 5.728, 21.07], [7.332, 5.092, 20.328], [8.852, 10.433, 15.973], [5.296, 7.594, 16.586], [7.288, 2.791, 11.954], [8.178, 1.502, 11.927], [9.815, 5.015, 15.93], [2.701, 8.267, 11.155], [1.338, 0.389, 15.936], [3.083, 1.847, 17.083], [2.762, 0.853, 15.961], [4.205, 4.054, 19.008], [2.564, 7.448, 9.847], [8.097, 1.629, 17.671], [7.902, 0.206, 17.139], [10.332, 4.445, 12.637], [1.294, 3.24, 19.264], [5.791, 6.352, 15.767], [1.73, 4.896, 16.778], [4.822, 5.244, 15.758], [7.218, 5.587, 18.916], [3.145, 1.645, 14.671], [1.795, 8.008, 18.926]]}, "structure_after_r2SCAN": {"cell_angstrom": [10.5, 10.5, 30.0], "elements": "Si O O O O O Si O O O O O Si Si O Si O O O Si O O O Si O Si Si Si O O Si Si O Si Si Si O O O Si Si O Si O O Si O O O O O Si O Si O O O O Si O Si O Si O O O O O O O O O O O O O O O Hf Hf O O O O O Hf Hf Hf Hf O O O O O O O Hf O Hf Hf O Hf O Hf Hf O O O O O Hf O O O O O O Hf O O O Hf O O Hf Hf O Hf O O Hf O Hf Hf O Hf O O O O O O Hf Hf O O O P O O P O O P O O P O O P O O O P O O P O O O O P", "tags": "1101111100111111100001001000011101100010000010000010101010100010111001111112221212212121112122112122222122211121121221121211111222122122111222111111111111111111111111111111", "positions_angstrom": [[1.082, 9.804, 12.963], [2.623, 5.389, 12.545], [5.498, 1.942, 7.57], [6.067, 7.112, 14.383], [10.04, 1.546, 10.073], [3.859, 7.578, 11.847], [2.499, 5.957, 9.308], [0.665, 9.343, 14.424], [8.62, 5.064, 6.47], [3.021, 6.167, 7.776], [4.311, 1.763, 12.214], [1.027, 5.201, 9.378], [6.795, 9.18, 10.687], [9.26, 0.569, 11.175], [5.433, 5.687, 12.272], [9.108, 5.247, 12.045], [6.673, 8.029, 11.85], [2.45, 4.68, 5.567], [6.457, 4.384, 7.799], [3.416, 8.642, 6.031], [3.221, 0.674, 7.21], [8.659, 5.859, 8.77], [1.993, 8.897, 6.827], [6.089, 3.212, 6.747], [9.716, 6.286, 10.971], [8.752, 9.887, 7.092], [2.376, 6.126, 6.261], [6.188, 8.374, 7.582], [5.011, 3.895, 5.744], [4.098, 1.643, 9.676], [3.928, 5.926, 11.756], [5.128, 1.384, 10.905], [9.232, 0.253, 5.792], [10.131, 6.161, 9.422], [1.488, 4.369, 13.092], [0.744, 7.982, 7.353], [3.233, 3.182, 7.562], [9.786, 8.64, 7.264], [0.38, 7.481, 8.864], [7.53, 5.58, 7.586], [8.826, 3.444, 6.371], [0.48, 1.343, 7.41], [0.002, 1.269, 5.85], [3.533, 9.895, 5.0], [1.577, 8.509, 12.049], [3.462, 3.5, 5.963], [7.404, 2.807, 5.9], [4.726, 8.61, 6.964], [8.807, 0.345, 8.411], [3.287, 2.171, 5.056], [7.475, 6.567, 16.355], [3.953, 1.818, 8.111], [8.315, 9.806, 10.735], [2.821, 0.724, 5.603], [3.684, 5.335, 10.238], [9.991, 2.781, 5.443], [4.259, 10.886, 16.299], [9.069, 2.975, 7.913], [6.558, 6.742, 12.869], [6.768, 6.92, 7.164], [9.789, 1.638, 8.47], [0.836, 6.633, 6.423], [3.006, 1.742, 13.125], [7.237, 9.408, 6.918], [5.83, 10.447, 10.976], [2.329, 10.803, 13.105], [1.923, 2.868, 12.695], [3.229, 7.18, 5.35], [1.272, 0.677, 5.089], [8.022, 6.036, 12.94], [10.39, 10.495, 12.147], [6.346, 8.556, 9.221], [0.778, 3.57, 16.736], [10.002, 5.163, 18.595], [9.282, 10.533, 18.311], [10.763, 6.237, 24.947], [2.706, 6.242, 24.986], [8.274, 4.494, 23.178], [0.447, 9.907, 16.287], [1.558, 0.987, 24.567], [9.52, 8.017, 19.301], [10.8, 4.486, 22.99], [2.707, 9.736, 24.986], [6.844, 3.207, 13.266], [5.508, 6.248, 24.928], [8.368, 9.636, 19.819], [4.138, 9.741, 23.452], [1.012, 1.148, 20.799], [5.523, 4.641, 20.815], [3.908, 8.593, 19.027], [5.509, 2.748, 24.93], [0.9, 1.495, 18.937], [10.8, 7.988, 22.99], [5.549, 7.993, 22.97], [10.361, 3.008, 20.748], [6.481, 8.892, 19.449], [9.391, 6.244, 23.474], [1.396, 6.213, 21.361], [9.391, 2.744, 23.474], [1.558, 7.989, 24.569], [8.276, 7.996, 23.179], [6.799, 0.996, 24.562], [5.508, 9.746, 24.926], [3.42, 4.539, 17.742], [1.56, 4.488, 24.569], [3.02, 0.988, 23.168], [5.548, 4.492, 22.973], [1.681, 7.453, 19.128], [7.556, 4.398, 20.5], [4.262, 6.237, 21.317], [6.801, 4.495, 24.561], [7.076, 10.927, 17.236], [4.536, 9.747, 21.391], [7.948, 6.246, 24.991], [4.889, 2.816, 21.25], [3.023, 4.492, 23.171], [10.763, 9.745, 24.946], [9.196, 6.678, 17.493], [6.37, 2.496, 10.826], [2.71, 2.738, 24.986], [2.021, 9.501, 17.673], [6.801, 7.996, 24.558], [10.036, 8.301, 16.76], [4.783, 11.245, 19.004], [5.172, 7.982, 20.733], [10.406, 3.248, 18.539], [1.796, 9.571, 20.252], [4.14, 2.741, 23.454], [7.951, 2.748, 24.996], [8.272, 0.998, 23.18], [1.463, 4.272, 21.108], [7.948, 9.747, 24.992], [4.139, 6.243, 23.454], [5.513, 0.975, 20.778], [3.02, 7.991, 23.167], [9.39, 9.747, 23.472], [7.41, 0.76, 20.512], [2.308, 2.462, 21.385], [9.209, 6.255, 21.201], [5.547, 0.994, 22.973], [10.768, 2.738, 24.942], [10.799, 0.985, 22.987], [10.885, 7.766, 20.751], [5.34, 9.911, 17.693], [1.607, 4.536, 14.691], [9.74, 9.706, 21.305], [8.314, 3.987, 11.317], [0.961, 4.925, 16.039], [3.253, 9.752, 10.587], [6.737, 6.566, 21.126], [7.941, 5.888, 20.373], [9.315, 11.175, 15.981], [5.626, 8.222, 16.567], [7.408, 2.854, 11.972], [8.341, 1.594, 12.049], [10.175, 5.688, 15.879], [2.807, 8.454, 11.068], [1.841, 1.032, 16.041], [3.559, 2.705, 16.974], [3.263, 1.522, 16.035], [4.82, 4.861, 19.031], [2.447, 7.488, 9.908], [8.682, 2.384, 17.738], [8.527, 0.939, 17.265], [10.438, 4.648, 12.749], [2.026, 4.158, 19.159], [6.012, 6.842, 15.972], [2.07, 5.719, 16.75], [5.015, 5.774, 16.319], [7.739, 6.333, 18.954], [3.577, 2.091, 14.616], [2.352, 8.8, 18.965]]}, "run_times": ["melt and quench of 2 cells with the learned potential PET-MAD, 64 runs (172 atoms): 2,562 to 6,478 s each on 4 vCPUs (AMD EPYC, Intel Xeon).", "r²SCAN relaxation, 127 runs (172 atoms): 106 to 929 s each on 16 vCPUs (AMD EPYC, Intel Xeon).", "HSE06 single point, 4 runs (172 atoms): 365 to 768 s each on 16 vCPUs (AMD EPYC, Intel Xeon)."]}